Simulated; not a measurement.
{"formula": "Sc2(SO4)3", "space_group": "R-3c", "property": "band gap under pressure", "method": {"name": "r²SCAN, from cells of slightly less and more volume with the shape and atoms relaxed, at 0 K", "program": "dft", "known_error": "In our tests of r²SCAN on nine mostly stiff crystals without moments, the gap's dE/d ln V was on average 1.0 eV from the measured one and its dE/dP 7 meV per GPa, though a soft crystal's error per GPa can be many times that."}, "notes": ["The remaining notes are on the crystal's structure and ground state.", "The gap in r²SCAN is typically 20 to 30% too narrow, by our tests."], "caution": "Some of these results are doubtful; see the notes after them.", "structure": {"cell": {"a": 8.791, "c": 22.628}, "sites": [["Sc", "12c", 0, 0, 0.1438], ["S", "18e", 0.2865, 0, 0.25], ["O", "36f", 0.0284, 0.206, 0.9084], ["O", "36f", 0.0286, 0.2055, 0.1974]], "relaxed_in": "r²SCAN", "starting_structure": "a measured one from the Crystallography Open Database"}, "values": {"gap_slope_with_pressure_meV_per_GPa": 39.1, "gap_slope_with_log_volume_eV": -1.58, "least_direct_gap_slope_with_log_volume_eV": -1.91, "hydrostatic_bulk_modulus_GPa": 40.3}, "ground_state": {"method": "r²SCAN", "program": "dft", "energy_above_hull_meV_per_atom": 0, "band_gap_eV": 5.06, "magnetic_order": "none"}, "notes_on_the_results": {"notes": ["With 0.5% less and more volume (steps of 0.005 in ln V), and the shape and atoms relaxed, the pressure changes by +0.189 and −0.214 GPa, which is a bulk modulus of 40.3 GPa. Each 1% of volume changes a by −0.10% and c by 1.21%.", "The r²SCAN gap changes by +7.9 meV when squeezed and by −7.8 meV when stretched, so dE/d ln V is −1.58 eV and dE/dP is 39.1 meV per GPa.", "The least direct gap changes by +9.7 meV when squeezed and by −9.4 meV when stretched, so its dE/d ln V is −1.91 eV and its dE/dP is 47.4 meV per GPa.", "The usual steps of 2%, with a looser tolerance on the forces, were set aside, since their pressures changed unevenly. That may be the crystal's own response, in which case these results hold only for small changes of volume, or it may be numerical, as where a run ends in a higher electronic state. Even at the small step the two sides' moduli differ by about a tenth or more, so their mean is rough.", "Its elastic constants didn't settle whether the structure is mechanically stable, and these results are for it with its symmetry kept.", "The three cells that give the values were all relaxed in the DFT code. The run times, inputs and messages also cover those of the larger steps."]}, "run_times": {"this_property": ["r²SCAN relaxation in a fixed cell, 5 runs (34 atoms, 108 k-points): from 10 s (2 steps) to 40 s (7 steps) on 16 vCPUs (AMD EPYC), summing to 2.2 min.", "r²SCAN relaxation in a fixed cell, 5 runs (34 atoms, 108 k-points): from 56 s (3 steps) to 85 s (5 steps) on 4 vCPUs (Intel Xeon), summing to 5.8 min.", "r²SCAN single point with band energies, 3 runs (34 atoms, 25 k-points, bands at 25 k-points): 9 to 13 s each on 16 vCPUs (AMD EPYC), summing to 34 s.", "r²SCAN single point with band energies, 3 runs (34 atoms, 25 k-points, bands at 25 k-points): 34 to 40 s each on 4 vCPUs (Intel Xeon), summing to 1.8 min.", "Together these used 75 vCPU-minutes."]}}